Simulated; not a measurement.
{"material": "A free film of polar orthorhombic (Pca2₁) HfO2 with (100) faces, 6 layers of cations thick, at its crystal's own lattice, with 2 × (H2O taken up) on each face of the cell", "series": ["A free film of polar orthorhombic (Pca2₁) HfO2 with (100) faces, 6 layers of cations thick, at its crystal's own lattice, with both faces ended alike. What changes is the ending.", "A free film of HfO2 with faces that come from the fluorite cube's {100}, 6 layers of cations thick, at its crystal's own lattice, with 2 × (H2O taken up) on each face of the cell. What changes is the phase and its face.", "A free film of polar orthorhombic (Pca2₁) HfO2 with (100) faces, 6 layers of cations thick, at its crystal's own lattice, with n × (H2O taken up) on each face of the cell. What changes is the number n.", "A free film of a compound in the phase polar orthorhombic (Pca2₁) with (100) faces, 6 layers of cations thick, at its crystal's own lattice, with 2 × (H2O taken up) on each face of the cell. What changes is the compound.", "A free film of polar orthorhombic (Pca2₁) HfO2 with (100) faces, at its crystal's own lattice, with 2 × (H2O taken up) on each face of the cell. What changes is the thickness."], "method": "Plane-wave PAW DFT in VASP 6.6.1, with static nuclei and a 600 eV cutoff, on a neutral periodic film of Hf12O28H8 with 14 Å of vacuum and a dipole correction. It was cut from the crystal's r²SCAN+rVV10 structure (indexed on a cell of 5.225, 5.015 and 5.038 Å at 90.0°, 90.0° and 90.0°), with a face of 5.015 × 5.038 Å at 90.0°. Energies are on a 2×2 k-mesh that is shifted off Γ. Levels are on a 2×2 one with Γ, which can miss a band's edge, and so are HSE06's energies, as differences from r²SCAN+rVV10's. One-shot HSE06 is HSE06's energy and levels on r²SCAN+rVV10's orbitals, without self-consistency. There is no vibrational energy, substrate or electrode. The learned potential PET-MAD, with an electrostatic term of ours, relaxed 737 arrangements of a face on 1 cut of the crystal, with the inside held, and then 48 whole films. It also relaxed 4 starts made from the forms that like films take at another thickness or strain, in a smaller cell or in a like compound. With steps from PET-MAD, r²SCAN+rVV10 relaxed 3 structures, and this is the lowest that keeps the phase. The others ended +0.01 and +0.01 eV from it. No larger cell was searched, and no other phase unless this film or a like one fell into it. Every atom was free, with no symmetry. The other functionals' values are single points on that structure and on its crystal's. By our own marks, a film keeps its phase if at most a twentieth of its middle layers' bonds break, as few are new, and as vectors they lie within 0.35 Å of the crystal's on average. A bond that moves by over 1.2 Å counts as broken.", "known_errors": ["r²SCAN+rVV10's adsorption energies of water, with no vibrations, against 10 heats measured on oxides' powders: 39% off on average (our mark is 25%), and 10 are too large in size; the changes between them are 59% off (mark 50%), and 26 of 33 go the right way. This missed our marks.", "r²SCAN+rVV10's adsorption energies of water and ammonia, with no vibrations, against 6 from thermal desorption off single faces of TiO2 and MgO: 24% off on average (our mark is 25%), and 5 are too large in size; the changes between them are 40% off (mark 50%), and 6 of 6 go the right way. This met our marks.", "r²SCAN+rVV10's surface energies with water, against 7 measured on powders: 62% off on average (our mark is 25%), and 0 are too large in size; the changes between them are 92% off (mark 50%), and 13 of 17 go the right way. This missed our marks.", "The crystals' ionisation energies in HSE06, one-shot or self-consistent, against 9 from photoemission on oxides and GaN: 7% off on average (our mark is 10%), and 3 are too large in size; the changes between them are 71% off (mark 50%), and 24 of 27 go the right way. This missed our marks.", "A search with twice the effort, from another seed, found a lower form, by over 0.02 J/m², in 3 of 34 films with an ending or moved ions that keep their phase. The largest gain was 0.09 J/m², or 8% of their mean surface energy.", "The records give the forms so found, but a film with no such start may have missed as much.", "With hydrogen on the faces, the levels depend on which of several nearly tied arrangements is lowest. In 33 of our first 94 watered films with several forms, those within 0.1 eV of each other differed by over 0.5 eV in the vacuum's step, and by up to 1.9 eV, or 30% of an ionisation energy.", "In PBEsol, Quantum ESPRESSO's energies for each area differ from VASP's by 1.1% on average, in 82 of our bare films.", "On average over the 348 of our bare HfO2 films that had both, one-shot HSE06 differs from self-consistent HSE06 by 0.3% in the energy for each area, +0.05 eV (+0.6%) in the ionisation energy and +0.13 eV (+2.5%) in the gap.", "Another code, our DFT code, with its own PAW files, puts the polar, antipolar and tetragonal crystals' r²SCAN+rVV10 energies over the monoclinic's within 2.1 meV per cation of VASP's, and within 3.5%."], "doubts": ["Some of these results are doubtful; see the notes after them."], "thickness_at_the_crystal's_density_nm": 1.57, "r²SCAN+rVV10_phase": "Of the 42 bonds that its middle has as cut, it has broken 0, and it has made 0 new. As vectors they lie 0.02 Å from the crystal's. The coordination there is 6.8. So it keeps its phase.", "energies": {"about": "The film's energy over that of its crystal and the gases, for the area of its two faces, so it's their mean. The cell takes up 4 H2O, as free molecules at 0 K.", "surface_energy_J_per_m2": {"r²SCAN+rVV10": -0.05, "r²SCAN": -0.1, "PBEsol": -0.175, "LDA": -0.482, "one-shot HSE06": 0.026, "HSE06": 0.02}, "the_compound's_usual_phase": "monoclinic (P2₁/c)", "the_film's_energy_over_that_phase's_crystal_and_the_gases_meV_per_cation": {"r²SCAN+rVV10": 31.6, "r²SCAN": 35.4, "PBEsol": 14.0, "LDA": -78.1, "one-shot HSE06": 78.6, "HSE06": 77.6}, "its_own_crystal's_part_of_that_meV_per_cation": {"r²SCAN+rVV10": 44.8, "r²SCAN": 61.7, "PBEsol": 60.0, "LDA": 48.6, "one-shot HSE06": 71.9, "HSE06": 72.4}, "coverage": "7.92 × (H2O taken up) per nm²", "energy_of_the_change_from_the_bare_film_eV": {"for": "each (H2O taken up)", "r²SCAN+rVV10": -1.606, "r²SCAN": -1.421, "PBEsol": -1.426, "LDA": -1.888, "one-shot HSE06": -1.187, "HSE06": -1.187, "methods_agree_on_the_sign": "yes"}}, "r²SCAN+rVV10_stress": {"about": "The film's stress beyond its crystal's, as the mean of its two faces. It's positive where a face would shrink, and x is along the cell's first axis.", "surface_stress_N_per_m": {"xx": 0.48, "yy": -1.31, "xy": -1.34}}, "r²SCAN+rVV10_polarisation": {"cations'_mean_shift_against_the_anions_along_x_y_and_the_normal_A": {"in_the_crystal": [0.0, -0.287, 0.0], "in_the_film's_middle": [0.001, -0.282, 0.0]}, "about_that_shift": "The film's is the crystal's, plus the mean change in each middle cation's offset from the centre of the 8 anions that are its nearest in the unstrained crystal.", "that_shift_in_the_middle_along_the_crystal's_as_percent_of_it": 98}, "levels_eV": {"the_top's_vacuum_over_the_bottom's": {"r²SCAN+rVV10": -0.01, "r²SCAN": -0.01, "PBEsol": -0.01, "LDA": -0.01, "HSE06": -0.01}, "about_the_edges": "Against the vacuum beside each face. The film's own edges are its last filled and first empty levels, wherever in the film they lie. The crystal's edges are those of the bulk, placed by the mean potential at the middle layers' cations, so they leave out surface states and confinement.", "the_film's_own_edges": {"r²SCAN+rVV10": {"top": {"ionisation_energy": 6.33, "electron_affinity": 1.25}, "bottom": {"ionisation_energy": 6.34, "electron_affinity": 1.25}, "gap": 5.09}, "one-shot HSE06": {"top": {"ionisation_energy": 7.1, "electron_affinity": 0.77}, "bottom": {"ionisation_energy": 7.1, "electron_affinity": 0.78}, "gap": 6.33}, "HSE06": {"top": {"ionisation_energy": 7.07, "electron_affinity": 0.82}, "bottom": {"ionisation_energy": 7.08, "electron_affinity": 0.83}, "gap": 6.25}}, "the_crystal's_edges": {"r²SCAN+rVV10": {"top": {"ionisation_energy": 6.23, "electron_affinity": 1.24}, "bottom": {"ionisation_energy": 6.24, "electron_affinity": 1.25}, "gap": 4.99}, "one-shot HSE06": {"top": {"ionisation_energy": 6.98, "electron_affinity": 0.74}, "bottom": {"ionisation_energy": 6.99, "electron_affinity": 0.75}, "gap": 6.24}, "HSE06": {"top": {"ionisation_energy": 6.96, "electron_affinity": 0.81}, "bottom": {"ionisation_energy": 6.97, "electron_affinity": 0.82}, "gap": 6.15}}, "change_in_the_crystal's_ionisation_energy_from_the_bare_film_as_the_faces'_mean": {"r²SCAN+rVV10": -1.81, "one-shot HSE06": -1.81, "HSE06": -1.82, "methods_agree_on_the_sign": "yes"}}, "r²SCAN+rVV10_structure": {"about": "Coordinations are Hoppe's effective ones, with their weighted bond lengths. An anion's charge is Bader's, with its hydrogens'. A face's anions are those down to 1.2 Å under its outer layer of cations.", "space_group_within_0.05_A": "Pc", "its_cut_leaves_two_like_faces": true, "the_crystal": {"coordination": 6.8, "bond_A": 2.131, "bader_charge_e": 2.66, "anions": ["4 O on 3 cations at 2.10 Å, -1.32 e", "4 O on 4 cations at 2.17 Å, -1.34 e"]}, "layers_of_cations_from_the_top": {"coordination": [6.6, 6.7, 6.8, 6.8, 6.7, 6.6], "bond_A": [2.126, 2.128, 2.129, 2.129, 2.128, 2.126], "bader_charge_e": [2.65, 2.66, 2.66, 2.66, 2.66, 2.65]}, "spacings_between_them_A": [2.634, 2.616, 2.615, 2.616, 2.634], "their_changes_from_the_crystal's_percent": [0.8, 0.1, 0.1, 0.1, 0.8], "each_face's_anions_and_any_foreign_ones_inside": {"top": ["1 O on 2 cations at 2.01 Å, -1.27 e", "1 O on 3 cations at 2.12 Å, -1.33 e", "2 OH on 2 cations at 2.19 Å, -0.70 e", "1 OH2 on 1 cation at 2.30 Å, +0.02 e"], "bottom": ["1 O on 2 cations at 2.01 Å, -1.27 e", "1 O on 3 cations at 2.12 Å, -1.33 e", "2 OH on 2 cations at 2.19 Å, -0.70 e", "1 OH2 on 1 cation at 2.30 Å, +0.02 e"]}, "cell_A": [[5.015, 0.0, 0.0], [0.0, 5.038, 0.0], [0.0, 0.0, 31.9]], "fractional_positions": {"H": "0.9918 0.0150 0.7802; 0.5230 0.5688 0.7693; 0.8444 0.2776 0.7651; 0.2198 0.7524 0.7342; 0.2194 0.2519 0.2658; 0.8440 0.7769 0.2349; 0.5227 0.0683 0.2307; 0.9915 0.5142 0.2198", "O": "0.0219 0.1948 0.7711; 0.5860 0.4584 0.7467; 0.4652 0.9512 0.7388; 0.0701 0.6256 0.7289; 0.9252 0.1174 0.6862; 0.4520 0.5020 0.6672; 0.4631 0.0056 0.6593; 0.9246 0.6156 0.6448; 0.0688 0.1128 0.6017; 0.5383 0.5000 0.5849; 0.5371 0.0007 0.5787; 0.0696 0.6125 0.5627; 0.9269 0.1124 0.5194; 0.4583 0.5003 0.5029; 0.4583 0.0003 0.4970; 0.9269 0.6123 0.4806; 0.0695 0.1123 0.4373; 0.5369 0.5006 0.4213; 0.5381 0.9998 0.4150; 0.0686 0.6126 0.3983; 0.9244 0.1153 0.3552; 0.4628 0.5053 0.3407; 0.4517 0.0017 0.3327; 0.9249 0.6170 0.3138; 0.0697 0.1251 0.2710; 0.4649 0.4507 0.2611; 0.5855 0.9579 0.2533; 0.0215 0.6941 0.2289", "Hf": "0.2732 0.2495 0.7113; 0.7192 0.7572 0.6998; 0.7337 0.2549 0.6284; 0.2650 0.7508 0.6175; 0.2660 0.2501 0.5463; 0.7305 0.7508 0.5356; 0.7305 0.2507 0.4643; 0.2660 0.7500 0.4537; 0.2647 0.2506 0.3824; 0.7335 0.7546 0.3716; 0.7189 0.2568 0.3002; 0.2728 0.7491 0.2887"}}, "notes_on_the_results": {"doubts": ["The bare film that its change counts from is only metastable, 0.06 J/m² over one that has left the phase, in r²SCAN+rVV10."]}, "run_times": ["a crystal's r²SCAN+rVV10 relaxation in VASP, with steps from PET-MAD (12 atoms): 430 s on 8 vCPUs (AMD EPYC).", "a search of the faces with the learned potential PET-MAD, 5 runs (36 to 48 atoms): 100 to 368 s each on 16 vCPUs (AMD EPYC, Intel Xeon).", "a film's r²SCAN+rVV10 relaxation in VASP, with steps from PET-MAD, 5 runs (36 to 48 atoms): 450 to 966 s each on 16 vCPUs (AMD EPYC).", "relaxations with the learned potential PET-MAD, 4 runs (36 to 48 atoms): 35 to 57 s each on 8 vCPUs (AMD EPYC, Intel Xeon).", "a film's single points in VASP, in r²SCAN+rVV10, r²SCAN, PBEsol and the LDA, with Bader's charges by critic2, 2 runs (36 to 48 atoms): 396 to 1,026 s each on 16 vCPUs (AMD EPYC).", "a film's one-shot HSE06 single point in VASP, after one in r²SCAN+rVV10, 2 runs (36 to 48 atoms): 354 to 398 s each on 16 vCPUs (AMD EPYC, Intel Xeon).", "a film's HSE06 single point in VASP, after one in r²SCAN+rVV10, 2 runs (36 to 48 atoms): 1,683 to 1,908 s each on 32 vCPUs (AMD EPYC).", "a crystal's single points in VASP, in r²SCAN+rVV10, r²SCAN, PBEsol and the LDA, with Bader's charges by critic2, 2 runs (12 atoms): 174 to 257 s each on 8 vCPUs (AMD EPYC).", "a crystal's one-shot HSE06 single point in VASP, after one in r²SCAN+rVV10, 3 runs (12 atoms): 95 to 135 s each on 8 vCPUs (AMD EPYC).", "a crystal's HSE06 single point in VASP, after one in r²SCAN+rVV10 (12 atoms): 544 s on 16 vCPUs (AMD EPYC).", "a crystal's HSE06 single point in VASP, after one in r²SCAN+rVV10, 2 runs (12 atoms): 583 to 599 s each on 32 vCPUs (AMD EPYC).", "a crystal's r²SCAN+rVV10 relaxation in VASP, with steps from PET-MAD (12 atoms): 473 s on 16 vCPUs (AMD EPYC).", "a crystal's single points in VASP, in r²SCAN+rVV10, r²SCAN, PBEsol and the LDA, with Bader's charges by critic2 (12 atoms): 176 s on 16 vCPUs (AMD EPYC).", "a molecule's r²SCAN+rVV10 relaxation in VASP, and its single points in the other functionals (3 atoms): 457 s on 16 vCPUs (AMD EPYC)."]}